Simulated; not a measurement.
{"material": "amorphous Ge₁₇Se₄₈Te₃₅", "nominal_atomic_percent": {"Ge": 17.0, "Se": 48.0, "Te": 35.0}, "how_its_cells_were_made": "A learned potential (a NEP) cooled 6 melts of about 100 atoms (starting temperature 1200 K) at 0.7 K/ps, under 0.3 GPa, and another, PET-MAD, annealed them. VASP, in r²SCAN+rVV10 without spin, then relaxed each glass's atoms and volume at 0 K. The melts were cooled under a load, which was chosen to bring six trial glasses near their measured densities. So fast a quench leaves more disorder than a real glass has, and the composition may really crystallise or unmix.", "cell": "Number 2 of 6. One cell's values scatter about the glass's.", "atoms_in_the_cell": {"Ge": 17, "Se": 48, "Te": 35}, "structure": {"method": "A learned potential's quench, last relaxed in r²SCAN+rVV10 by our DFT code.", "cubic_cell_side_angstrom": 14.878, "positions_angstrom": {"Ge": [[1.78, 10.29, 13.78], [5.42, 3.98, 8.4], [5.9, 8.52, 2.14], [3.28, 2.52, 14.44], [8.36, 5.55, 12.45], [2.55, 4.03, 9.87], [2.51, 13.86, 14.19], [13.39, 7.1, 8.23], [7.51, 6.94, 4.96], [0.94, 3.18, 2.33], [13.63, 5.49, 0.62], [10.04, 8.6, 11.91], [10.7, 9.72, 8.36], [9.41, 14.22, 3.18], [7.25, 11.41, 2.51], [10.52, 6.95, 0.17], [7.73, 9.28, 6.77]], "Se": [[3.72, 5.65, 8.59], [0.57, 4.92, 3.87], [8.53, 3.24, 13.07], [5.42, 1.49, 14.21], [5.43, 2.84, 6.38], [3.35, 4.66, 13.36], [5.43, 10.35, 3.64], [9.62, 3.41, 2.12], [7.87, 9.47, 12.45], [14.61, 3.36, 0.3], [1.95, 9.15, 11.69], [1.67, 1.1, 13.44], [6.47, 6.35, 2.95], [8.17, 6.64, 14.58], [0.14, 1.24, 3.44], [8.92, 12.51, 14.44], [11.11, 0.78, 13.92], [8.95, 8.16, 8.48], [6.39, 5.96, 11.22], [0.68, 12.44, 13.61], [7.7, 9.63, 1.02], [4.08, 7.96, 0.77], [14.24, 12.06, 2.24], [11.31, 8.86, 13.9], [11.05, 7.52, 2.37], [12.63, 9.05, 7.14], [6.14, 13.35, 1.67], [13.61, 7.1, 10.63], [12.19, 1.68, 6.98], [8.16, 0.67, 4.71], [0.76, 3.29, 8.49], [7.2, 11.56, 7.04], [0.55, 6.52, 7.13], [1.51, 4.67, 11.93], [11.28, 10.21, 10.63], [13.19, 6.18, 2.86], [9.21, 12.75, 10.81], [3.28, 2.91, 1.92], [0.04, 6.93, 14.1], [10.13, 11.7, 7.26], [8.55, 4.94, 5.79], [11.93, 5.21, 7.89], [9.3, 11.91, 3.61], [11.57, 4.9, 14.49], [5.87, 7.84, 6.44], [2.69, 14.06, 1.69], [10.26, 6.29, 11.24], [8.99, 8.78, 4.79]], "Te": [[1.6, 8.73, 6.43], [0.28, 12.61, 8.33], [7.33, 2.21, 2.82], [7.4, 10.99, 10.51], [4.12, 0.75, 7.83], [12.37, 12.94, 8.35], [11.37, 13.17, 14.09], [13.12, 3.17, 11.51], [6.64, 3.69, 14.83], [4.59, 13.07, 12.9], [11.02, 5.57, 5.51], [1.16, 12.52, 5.55], [11.83, 0.14, 2.78], [1.64, 1.63, 5.44], [11.19, 2.72, 3.96], [14.73, 1.5, 10.02], [4.33, 10.63, 14.34], [3.66, 11.22, 9.24], [4.57, 11.28, 6.72], [14.74, 9.21, 0.38], [0.92, 8.71, 3.72], [7.87, 0.01, 11.07], [12.26, 14.23, 5.78], [7.89, 0.8, 8.42], [13.33, 11.43, 4.56], [14.38, 9.48, 10.99], [2.68, 13.77, 9.68], [8.15, 14.7, 0.84], [1.95, 11.74, 2.5], [4.55, 2.37, 10.37], [10.03, 2.52, 8.25], [2.43, 6.66, 2.64], [7.61, 5.15, 9.09], [3.46, 14.41, 5.22], [10.82, 1.63, 11.36]]}}, "density": {"method": "The volume that VASP's r²SCAN+rVV10 gave after the learned potential's quench.", "known_error": "It was about 4% under the measured density in 32 chalcogenide glasses and films.", "g_per_cm3": 4.79}, "thermal_conductivity": {"method": "Calculated by the harmonic theory of Allen and Feldman, in r²SCAN+rVV10 without spin, by our plane-wave PAW DFT code. That relaxed the cell's atoms again at its volume, to 0.003 eV/Å, and found its force constants by perturbation theory, at 300 eV and Γ. They were interpolated to 4×4×4 wavevectors. The long-ranged forces of the Born charges are left out in this cell, and the levels there are smeared by 0.05 eV. A mode's diffusivity sums its couplings to the others by the heat flux, and we gave that sum's delta function a Gaussian's standard deviation of 0.33 meV, which is four spacings of the lower half of the modes. The modes have Bose–Einstein statistics, and the structure is frozen at every temperature. Anharmonicity, the long free paths of sound waves, any electrons' heat and a film's interfaces are left out.", "known_error": "It usually reads low, and it failed its check on changes. For about 35 chalcogenide glasses and films at room temperature, it gave a median of about 0.75 of the measured value, and 0.6 to 1.15 for eight in ten. Most bulk selenides read about 0.7, as did Ge₂Sb₂Te₅, the best-measured film, while one laboratory's films and two Te-rich glasses mostly read high. It followed the changes among bulk Ge–Ga–Se glasses, but among like tellurides it did worse than assuming none. Other temperatures are unchecked, and many such glasses soften or crystallise below 600 K.", "at_300_k_w_per_m_k": 0.128, "along_x_y_and_z_at_300_k_w_per_m_k": [0.132, 0.129, 0.123], "by_temperature_w_per_m_k": {"100 K": 0.119, "150 K": 0.124, "200 K": 0.126, "250 K": 0.127, "300 K": 0.128, "400 K": 0.129, "500 K": 0.129, "600 K": 0.129}, "notes_on_the_results": {"cautions": ["Its response to a field was very uneven, or off by over 10% by the program's estimate, so it was run again without the field."]}}, "run_times": ["r²SCAN+rVV10 relaxation, perturbation theory with a field and Allen–Feldman sums in our DFT code (100 atoms): 2,657 s on 16 vCPUs (AMD EPYC).", "r²SCAN+rVV10 relaxation, perturbation theory and Allen–Feldman sums in our DFT code (100 atoms): 2,599 s on 16 vCPUs (AMD EPYC)."]}